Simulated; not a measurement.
{"material": "amorphous Ti₀.₉B₀.₁O₁.₉₅ on 4H-SiC", "family": "amorphous insulators on GaN and silicon carbide", "design": {"channel": "4H-SiC", "host": "Ti", "guest": "B", "share": 0.1, "nitrogen": 0}, "what": "one periodic stack of amorphous Ti₀.₉B₀.₁O₁.₉₅ and 4H-SiC(0001), with two interfaces", "formula": "Ti31B4C120H24O80Si120", "method": "Quenched from the melt with the learned potential PET-MAD, and partly relaxed in r²SCAN with the channel's inner planes held. The barriers use this stack's line-up, HSE06 edges for the channel, and dielectric-dependent PBE0 edges for the vibrating glass. The channel is two mirrored halves, whose backs are capped with hydrogen and face each other across a gap.", "check_against_measurements": {"summary": "Barriers for holes were compared with 18 photoemission values from three groups, mostly of simple oxides on GaN. A change of insulator within one group's values was 0.63 eV off, against 1.03 eV for predicting no change, but among the metal oxides alone it was hardly better than predicting no change. Barriers for electrons failed the same check (1.6 eV off, no better than no change), and oxynitrides, the interface's own dipole and the other properties are unchecked.", "properties": {"barrier for holes": {"bar": "missed, with an error in a change of 0.63 eV, where 0.5 was allowed and predicting no change gives 1.03", "least_change_taken_as_resolved": "0.65 eV"}}, "failed": {"barrier for electrons": "an error in a change of 1.63 eV, against a bar of 0.50 and 1.60 for predicting no change"}}, "known_limit": "Against 12 measured cases on GaN and SiC, ten of this method's conduction edges were within about 0.8 eV, as often high as low. MgO's was about 3 eV too low, and that of an oxide of Al and Ti 1.5 eV too high. So a change in the barrier for electrons between insulators was no better than predicting none.", "caveats": ["By our own rule, a cell is partly crystallised if its cations' strongest Bragg peak is over half a perfect crystal's. Glassy ones have 0.15 to 0.4 of it, and some lie between.", "The hybrid's gaps of these glasses can miss those of real films by about 2 eV either way. Silica's is 9.9 eV against a measured 8.9 (Afanas'ev and Stesmans, 2000), and MgO's barriers on GaN are 2.3 eV for holes and 0.1 for electrons, against a measured 1.2 and 2.8 (Supardan and colleagues, 2019)."], "quench_ps": 13.8, "partly_crystallised": false, "strongest_bragg_peak_of_the_cations": 0.29, "barriers_ev": {"electrons": -0.478, "holes": 2.008}, "r2scan_gap_at_one_k_point_ev": 1.444, "largest_force_left_ev_angstrom": 0.665, "structure_from_learned_potential": {"lattice_angstrom": [[9.228, 5.328, 0.0], [-9.228, 5.328, 0.0], [0.0, 0.0, 45.761]], "sites_fractional": [["Si", 0.9944, 0.5045, 0.5997], ["Si", 0.1632, 0.8356, 0.5977], ["Si", 0.9997, 0.0011, 0.597], ["Si", 0.1573, 0.3316, 0.5987], ["Si", 0.3285, 0.6718, 0.5996], ["Si", 0.3313, 0.1702, 0.5998], ["Si", 0.4968, 0.501, 0.5984], ["Si", 0.6644, 0.8317, 0.5997], ["Si", 0.4959, 0.0003, 0.5985], ["Si", 0.6685, 0.3348, 0.6], ["Si", 0.8332, 0.6727, 0.5978], ["Si", 0.8303, 0.1666, 0.5985], ["C", 0.1628, 0.6683, 0.5849], ["C", 0.331, 0.0033, 0.5851], ["C", 0.166, 0.1694, 0.5847], ["C", 0.3277, 0.5014, 0.5866], ["C", 0.4987, 0.8345, 0.5855], ["C", 0.4999, 0.3341, 0.5862], ["C", 0.6642, 0.6673, 0.5846], ["C", 0.8311, 0.9998, 0.5852], ["C", 0.6636, 0.167, 0.5856], ["C", 0.829, 0.5027, 0.5849], ["C", 0.9989, 0.8357, 0.5838], ["C", 0.9946, 0.3363, 0.5851], ["Si", 0.1659, 0.6666, 0.5439], ["Si", 0.333, 0.0009, 0.5439], ["Si", 0.1669, 0.1672, 0.5437], ["Si", 0.332, 0.5004, 0.5444], ["Si", 0.4999, 0.8334, 0.5442], ["Si", 0.5004, 0.3333, 0.5444], ["Si", 0.6662, 0.6667, 0.5437], ["Si", 0.8326, 0.9997, 0.5439], ["Si", 0.6661, 0.1669, 0.5441], ["Si", 0.8323, 0.5002, 0.5439], ["Si", 0.9998, 0.8335, 0.5432], ["Si", 0.9991, 0.3341, 0.544], ["C", 0.1667, 0.5, 0.5302], ["C", 0.3333, 0.8333, 0.5302], ["C", 0.1667, 1.0, 0.5302], ["C", 0.3333, 0.3333, 0.5302], ["C", 0.5, 0.6667, 0.5302], ["C", 0.5, 0.1667, 0.5302], ["C", 0.6667, 0.5, 0.5302], ["C", 0.8333, 0.8333, 0.5302], ["C", 0.6667, 1.0, 0.5302], ["C", 0.8333, 0.3333, 0.5302], ["C", 0.0, 0.6667, 0.5302], ["C", 0.0, 0.1667, 0.5302], ["Si", 0.1667, 0.5, 0.4888], ["Si", 0.3333, 0.8333, 0.4888], ["Si", 0.1667, 1.0, 0.4888], ["Si", 0.3333, 0.3333, 0.4888], ["Si", 0.5, 0.6667, 0.4888], ["Si", 0.5, 0.1667, 0.4888], ["Si", 0.6667, 0.5, 0.4888], ["Si", 0.8333, 0.8333, 0.4888], ["Si", 0.6667, 1.0, 0.4888], ["Si", 0.8333, 0.3333, 0.4888], ["Si", 0.0, 0.6667, 0.4888], ["Si", 0.0, 0.1667, 0.4888], ["C", 0.1667, 0.6667, 0.475], ["C", 0.3333, 0.0, 0.475], ["C", 0.1667, 0.1667, 0.475], ["C", 0.3333, 0.5, 0.475], ["C", 0.5, 0.8333, 0.475], ["C", 0.5, 0.3333, 0.475], ["C", 0.6667, 0.6667, 0.475], ["C", 0.8333, 0.0, 0.475], ["C", 0.6667, 0.1667, 0.475], ["C", 0.8333, 0.5, 0.475], ["C", 0.0, 0.8333, 0.475], ["C", 0.0, 0.3333, 0.475], ["Si", 0.1667, 0.6667, 0.4338], ["Si", 0.3333, 0.0, 0.4338], ["Si", 0.1667, 0.1667, 0.4338], ["Si", 0.3333, 0.5, 0.4338], ["Si", 0.5, 0.8333, 0.4338], ["Si", 0.5, 0.3333, 0.4338], ["Si", 0.6667, 0.6667, 0.4338], ["Si", 0.8333, 0.0, 0.4338], ["Si", 0.6667, 0.1667, 0.4338], ["Si", 0.8333, 0.5, 0.4338], ["Si", 0.0, 0.8333, 0.4338], ["Si", 0.0, 0.3333, 0.4338], ["C", 1.0, 0.5, 0.4201], ["C", 0.1667, 0.8333, 0.4201], ["C", 0.0, 0.0, 0.4201], ["C", 0.1667, 0.3333, 0.4201], ["C", 0.3333, 0.6667, 0.4201], ["C", 0.3333, 0.1667, 0.4201], ["C", 0.5, 0.5, 0.4201], ["C", 0.6667, 0.8333, 0.4201], ["C", 0.5, 1.0, 0.4201], ["C", 0.6667, 0.3333, 0.4201], ["C", 0.8333, 0.6667, 0.4201], ["C", 0.8333, 0.1667, 0.4201], ["Si", 1.0, 0.5, 0.3788], ["Si", 0.1667, 0.8333, 0.3788], ["Si", 0.0, 0.0, 0.3788], ["Si", 0.1667, 0.3333, 0.3788], ["Si", 0.3333, 0.6667, 0.3788], ["Si", 0.3333, 0.1667, 0.3788], ["Si", 0.5, 0.5, 0.3788], ["Si", 0.6667, 0.8333, 0.3788], ["Si", 0.5, 1.0, 0.3788], ["Si", 0.6667, 0.3333, 0.3788], ["Si", 0.8333, 0.6667, 0.3788], ["Si", 0.8333, 0.1667, 0.3788], ["C", 0.1667, 0.6667, 0.365], ["C", 0.3333, 0.0, 0.365], ["C", 0.1667, 0.1667, 0.365], ["C", 0.3333, 0.5, 0.365], ["C", 0.5, 0.8333, 0.365], ["C", 0.5, 0.3333, 0.365], ["C", 0.6667, 0.6667, 0.365], ["C", 0.8333, 0.0, 0.365], ["C", 0.6667, 0.1667, 0.365], ["C", 0.8333, 0.5, 0.365], ["C", 0.0, 0.8333, 0.365], ["C", 0.0, 0.3333, 0.365], ["H", 0.1667, 0.6667, 0.3416], ["H", 0.3333, 0.0, 0.3416], ["H", 0.1667, 0.1667, 0.3416], ["H", 0.3333, 0.5, 0.3416], ["H", 0.5, 0.8333, 0.3416], ["H", 0.5, 0.3333, 0.3416], ["H", 0.6667, 0.6667, 0.3416], ["H", 0.8333, 0.0, 0.3416], ["H", 0.6667, 0.1667, 0.3416], ["H", 0.8333, 0.5, 0.3416], ["H", 0.0, 0.8333, 0.3416], ["H", 0.0, 0.3333, 0.3416], ["Si", 0.999, 0.5001, 0.0], ["Si", 0.1698, 0.8324, 0.9989], ["Si", 0.0004, 0.0002, 0.0007], ["Si", 0.17, 0.3371, 0.0012], ["Si", 0.3326, 0.6666, 0.001], ["Si", 0.3334, 0.1696, 0.9991], ["Si", 0.4988, 0.5003, 0.9991], ["Si", 0.6639, 0.8294, 0.0005], ["Si", 0.5047, 0.0016, 0.0007], ["Si", 0.6723, 0.3289, 0.999], ["Si", 0.831, 0.6608, 0.0001], ["Si", 0.8381, 0.1662, 0.0007], ["C", 0.1663, 0.6661, 0.0139], ["C", 0.3354, 0.0021, 0.0125], ["C", 0.1674, 0.167, 0.0142], ["C", 0.3363, 0.5025, 0.0148], ["C", 0.4997, 0.8334, 0.0143], ["C", 0.504, 0.334, 0.012], ["C", 0.6663, 0.6644, 0.0136], ["C", 0.8322, 0.9968, 0.014], ["C", 0.6705, 0.1655, 0.0145], ["C", 0.8325, 0.4969, 0.0144], ["C", 0.0008, 0.8313, 0.0124], ["C", 0.0017, 0.3346, 0.0139], ["Si", 0.1664, 0.6665, 0.055], ["Si", 0.3335, 0.0005, 0.0545], ["Si", 0.167, 0.1667, 0.0551], ["Si", 0.3341, 0.5006, 0.0554], ["Si", 0.5, 0.8335, 0.0553], ["Si", 0.501, 0.3337, 0.0542], ["Si", 0.6663, 0.6659, 0.0549], ["Si", 0.8329, 0.9994, 0.0551], ["Si", 0.6674, 0.1668, 0.0552], ["Si", 0.8328, 0.4991, 0.0551], ["Si", 0.0002, 0.8327, 0.0545], ["Si", 0.0002, 0.3338, 0.055], ["C", 0.1667, 0.5, 0.0687], ["C", 0.3333, 0.8333, 0.0687], ["C", 0.1667, 1.0, 0.0687], ["C", 0.3333, 0.3333, 0.0687], ["C", 0.5, 0.6667, 0.0687], ["C", 0.5, 0.1667, 0.0687], ["C", 0.6667, 0.5, 0.0687], ["C", 0.8333, 0.8333, 0.0687], ["C", 0.6667, 1.0, 0.0687], ["C", 0.8333, 0.3333, 0.0687], ["C", 0.0, 0.6667, 0.0687], ["C", 0.0, 0.1667, 0.0687], ["Si", 0.1667, 0.5, 0.11], ["Si", 0.3333, 0.8333, 0.11], ["Si", 0.1667, 1.0, 0.11], ["Si", 0.3333, 0.3333, 0.11], ["Si", 0.5, 0.6667, 0.11], ["Si", 0.5, 0.1667, 0.11], ["Si", 0.6667, 0.5, 0.11], ["Si", 0.8333, 0.8333, 0.11], ["Si", 0.6667, 1.0, 0.11], ["Si", 0.8333, 0.3333, 0.11], ["Si", 0.0, 0.6667, 0.11], ["Si", 0.0, 0.1667, 0.11], ["C", 0.1667, 0.6667, 0.1238], ["C", 0.3333, 0.0, 0.1238], ["C", 0.1667, 0.1667, 0.1238], ["C", 0.3333, 0.5, 0.1238], ["C", 0.5, 0.8333, 0.1238], ["C", 0.5, 0.3333, 0.1238], ["C", 0.6667, 0.6667, 0.1238], ["C", 0.8333, 0.0, 0.1238], ["C", 0.6667, 0.1667, 0.1238], ["C", 0.8333, 0.5, 0.1238], ["C", 0.0, 0.8333, 0.1238], ["C", 0.0, 0.3333, 0.1238], ["Si", 0.1667, 0.6667, 0.1651], ["Si", 0.3333, 0.0, 0.1651], ["Si", 0.1667, 0.1667, 0.1651], ["Si", 0.3333, 0.5, 0.1651], ["Si", 0.5, 0.8333, 0.1651], ["Si", 0.5, 0.3333, 0.1651], ["Si", 0.6667, 0.6667, 0.1651], ["Si", 0.8333, 0.0, 0.1651], ["Si", 0.6667, 0.1667, 0.1651], ["Si", 0.8333, 0.5, 0.1651], ["Si", 0.0, 0.8333, 0.1651], ["Si", 0.0, 0.3333, 0.1651], ["C", 1.0, 0.5, 0.1787], ["C", 0.1667, 0.8333, 0.1787], ["C", 0.0, 0.0, 0.1787], ["C", 0.1667, 0.3333, 0.1787], ["C", 0.3333, 0.6667, 0.1787], ["C", 0.3333, 0.1667, 0.1787], ["C", 0.5, 0.5, 0.1787], ["C", 0.6667, 0.8333, 0.1787], ["C", 0.5, 1.0, 0.1787], ["C", 0.6667, 0.3333, 0.1787], ["C", 0.8333, 0.6667, 0.1787], ["C", 0.8333, 0.1667, 0.1787], ["Si", 1.0, 0.5, 0.2201], ["Si", 0.1667, 0.8333, 0.2201], ["Si", 0.0, 0.0, 0.2201], ["Si", 0.1667, 0.3333, 0.2201], ["Si", 0.3333, 0.6667, 0.2201], ["Si", 0.3333, 0.1667, 0.2201], ["Si", 0.5, 0.5, 0.2201], ["Si", 0.6667, 0.8333, 0.2201], ["Si", 0.5, 1.0, 0.2201], ["Si", 0.6667, 0.3333, 0.2201], ["Si", 0.8333, 0.6667, 0.2201], ["Si", 0.8333, 0.1667, 0.2201], ["C", 0.1667, 0.6667, 0.2339], ["C", 0.3333, 0.0, 0.2339], ["C", 0.1667, 0.1667, 0.2339], ["C", 0.3333, 0.5, 0.2339], ["C", 0.5, 0.8333, 0.2339], ["C", 0.5, 0.3333, 0.2339], ["C", 0.6667, 0.6667, 0.2339], ["C", 0.8333, 0.0, 0.2339], ["C", 0.6667, 0.1667, 0.2339], ["C", 0.8333, 0.5, 0.2339], ["C", 0.0, 0.8333, 0.2339], ["C", 0.0, 0.3333, 0.2339], ["H", 0.1667, 0.6667, 0.2572], ["H", 0.3333, 0.0, 0.2572], ["H", 0.1667, 0.1667, 0.2572], ["H", 0.3333, 0.5, 0.2572], ["H", 0.5, 0.8333, 0.2572], ["H", 0.5, 0.3333, 0.2572], ["H", 0.6667, 0.6667, 0.2572], ["H", 0.8333, 0.0, 0.2572], ["H", 0.6667, 0.1667, 0.2572], ["H", 0.8333, 0.5, 0.2572], ["H", 0.0, 0.8333, 0.2572], ["H", 0.0, 0.3333, 0.2572], ["O", 0.0528, 0.8533, 0.8579], ["O", 0.0046, 0.0716, 0.8266], ["O", 0.6614, 0.8922, 0.7021], ["O", 0.7269, 0.3148, 0.8633], ["O", 0.26, 0.9042, 0.9032], ["Ti", 0.6777, 0.4748, 0.764], ["O", 0.7386, 0.1285, 0.737], ["O", 0.9765, 0.5144, 0.6345], ["O", 0.5733, 0.3234, 0.7404], ["O", 0.0982, 0.3919, 0.8714], ["O", 0.5884, 0.5939, 0.7718], ["O", 0.4953, 0.5037, 0.6338], ["Ti", 0.8322, 0.0469, 0.7167], ["Ti", 0.3602, 0.4686, 0.7855], ["O", 0.4328, 0.1304, 0.8576], ["B", 0.7265, 0.062, 0.7632], ["Ti", 0.4762, 0.5216, 0.8872], ["O", 0.3337, 0.1784, 0.6355], ["O", 0.4209, 0.6034, 0.8592], ["O", 0.2158, 0.9201, 0.6838], ["Ti", 0.0267, 0.8646, 0.6646], ["O", 0.4479, 0.8112, 0.9196], ["O", 0.4291, 0.3313, 0.9083], ["Ti", 0.5903, 0.3055, 0.8905], ["O", 0.8363, 0.405, 0.6866], ["Ti", 0.0606, 0.8589, 0.897], ["Ti", 0.3326, 0.851, 0.656], ["O", 0.781, 0.8287, 0.8604], ["O", 0.4179, 0.8321, 0.6889], ["Ti", 0.8275, 0.5266, 0.6588], ["O", 0.4928, 0.6586, 0.6858], ["O", 0.3262, 0.8286, 0.8455], ["O", 0.6411, 0.8072, 0.9651], ["O", 0.6067, 0.6846, 0.9066], ["O", 0.3366, 0.6759, 0.9651], ["Ti", 0.3177, 0.3279, 0.9405], ["O", 0.7516, 0.0166, 0.9216], ["O", 0.8917, 0.1755, 0.6848], ["O", 0.8439, 0.1622, 0.9648], ["O", 0.6617, 0.8121, 0.6351], ["O", 0.4278, 0.251, 0.6838], ["O", 0.0116, 0.1719, 0.7346], ["Ti", 0.8777, 0.2918, 0.8712], ["B", 0.3182, 0.2092, 0.6641], ["O", 0.7356, 0.4123, 0.795], ["O", 0.5635, 0.9154, 0.8672], ["B", 0.2339, 0.9067, 0.7142], ["O", 0.1422, 0.7813, 0.7281], ["O", 0.4787, 0.992, 0.6344], ["O", 0.9627, 0.9542, 0.9082], ["O", 0.5531, 0.4308, 0.8609], ["O", 0.5259, 0.0138, 0.9648], ["O", 0.6038, 0.1358, 0.6871], ["Ti", 0.0887, 0.3604, 0.7447], ["O", 0.259, 0.2753, 0.8523], ["Ti", 0.4388, 0.7426, 0.8341], ["Ti", 0.7242, 0.9307, 0.8837], ["Ti", 0.7603, 0.2338, 0.6661], ["O", 0.1896, 0.1884, 0.6748], ["Ti", 0.8282, 0.307, 0.7978], ["O", 0.9959, 0.0086, 0.9652], ["O", 0.4313, 0.3475, 0.8012], ["O", 0.3373, 0.5032, 0.9169], ["O", 0.9648, 0.6863, 0.9134], ["O", 0.5719, 0.1347, 0.9084], ["O", 0.9658, 0.3722, 0.7715], ["O", 0.7504, 0.9441, 0.7603], ["O", 0.712, 0.4421, 0.9138], ["Ti", 0.61, 0.6464, 0.6591], ["Ti", 0.4991, 0.6914, 0.939], ["O", 0.9358, 0.3154, 0.8299], ["Ti", 0.9271, 0.8831, 0.8353], ["Ti", 0.0936, 0.2641, 0.8345], ["Ti", 0.0193, 0.1496, 0.6587], ["O", 0.0058, 0.9978, 0.6331], ["O", 0.6886, 0.5521, 0.6773], ["Ti", 0.9493, 0.0793, 0.9339], ["O", 0.8531, 0.7865, 0.8005], ["O", 0.9721, 0.6842, 0.6823], ["Ti", 0.8659, 0.5356, 0.9391], ["O", 0.7079, 0.114, 0.7887], ["O", 0.2862, 0.4428, 0.7497], ["O", 0.3295, 0.192, 0.9636], ["O", 0.9877, 0.5072, 0.9647], ["O", 0.8449, 0.571, 0.7431], ["O", 0.1837, 0.3497, 0.9663], ["O", 0.1179, 0.2377, 0.9195], ["Ti", 0.9908, 0.6001, 0.7183], ["O", 0.1849, 0.829, 0.9635], ["O", 0.9132, 0.3368, 0.9121], ["Ti", 0.2715, 0.7727, 0.9342], ["Ti", 0.4163, 0.2828, 0.8382], ["O", 0.8452, 0.6922, 0.6338], ["Ti", 0.4972, 0.1867, 0.7119], ["Ti", 0.4111, 0.9608, 0.8737], ["O", 0.3202, 0.6985, 0.6349], ["Ti", 0.6971, 0.7849, 0.7854], ["O", 0.1637, 0.8446, 0.6335], ["O", 0.6935, 0.3113, 0.9633], ["O", 0.3589, 0.6241, 0.8025], ["O", 0.175, 0.3391, 0.801], ["O", 0.8501, 0.1112, 0.8701], ["O", 0.8274, 0.1575, 0.6341], ["B", 0.5248, 0.7966, 0.693], ["O", 0.8167, 0.6346, 0.9647], ["O", 0.6919, 0.3363, 0.6363], ["O", 0.9485, 0.9468, 0.6855], ["O", 0.0724, 0.4865, 0.7199], ["Ti", 0.6745, 0.1399, 0.9417], ["O", 0.6157, 0.8273, 0.8141], ["O", 0.4785, 0.5015, 0.963], ["Ti", 0.1179, 0.4191, 0.9099], ["O", 0.1233, 0.3019, 0.6336], ["O", 0.1598, 0.6072, 0.9164], ["O", 0.346, 0.0231, 0.7275]]}, "structure_after_r2scan": {"lattice_angstrom": [[9.228, 5.328, 0.0], [-9.228, 5.328, 0.0], [0.0, 0.0, 45.761]], "sites_fractional": [["Si", 0.9981, 0.503, 0.5991], ["Si", 0.1661, 0.8339, 0.5976], ["Si", 0.0012, 0.9991, 0.5975], ["Si", 0.1623, 0.3322, 0.5983], ["Si", 0.3312, 0.6693, 0.5988], ["Si", 0.3343, 0.1681, 0.5997], ["Si", 0.4999, 0.4993, 0.5984], ["Si", 0.6663, 0.8289, 0.5998], ["Si", 0.4982, 0.9981, 0.5983], ["Si", 0.6716, 0.3323, 0.6005], ["Si", 0.8355, 0.6698, 0.5979], ["Si", 0.8337, 0.1652, 0.5982], ["C", 0.1656, 0.6672, 0.5846], ["C", 0.3333, 0.0018, 0.5851], ["C", 0.1681, 0.1677, 0.5851], ["C", 0.3316, 0.5003, 0.5862], ["C", 0.5012, 0.8329, 0.5854], ["C", 0.5025, 0.3324, 0.5864], ["C", 0.6668, 0.6654, 0.5847], ["C", 0.8329, 0.9979, 0.5854], ["C", 0.6661, 0.1651, 0.5858], ["C", 0.8313, 0.5005, 0.585], ["C", 0.0009, 0.8342, 0.5843], ["C", 0.9981, 0.3349, 0.5849], ["Si", 0.1663, 0.6665, 0.5437], ["Si", 0.3333, 0.0005, 0.5439], ["Si", 0.1671, 0.1667, 0.5439], ["Si", 0.3326, 0.5002, 0.5442], ["Si", 0.5004, 0.8331, 0.5441], ["Si", 0.501, 0.333, 0.5444], ["Si", 0.6667, 0.6663, 0.5438], ["Si", 0.8329, 0.9992, 0.544], ["Si", 0.6665, 0.1666, 0.5441], ["Si", 0.8323, 0.4998, 0.5439], ["Si", 0.0001, 0.8333, 0.5434], ["Si", 0.9996, 0.3339, 0.5439], ["C", 0.1667, 0.5, 0.5302], ["C", 0.3333, 0.8333, 0.5302], ["C", 0.1667, 1.0, 0.5302], ["C", 0.3333, 0.3333, 0.5302], ["C", 0.5, 0.6667, 0.5302], ["C", 0.5, 0.1667, 0.5302], ["C", 0.6667, 0.5, 0.5302], ["C", 0.8333, 0.8333, 0.5302], ["C", 0.6667, 1.0, 0.5302], ["C", 0.8333, 0.3333, 0.5302], ["C", 0.0, 0.6667, 0.5302], ["C", 0.0, 0.1667, 0.5302], ["Si", 0.1667, 0.5, 0.4888], ["Si", 0.3333, 0.8333, 0.4888], ["Si", 0.1667, 1.0, 0.4888], ["Si", 0.3333, 0.3333, 0.4888], ["Si", 0.5, 0.6667, 0.4888], ["Si", 0.5, 0.1667, 0.4888], ["Si", 0.6667, 0.5, 0.4888], ["Si", 0.8333, 0.8333, 0.4888], ["Si", 0.6667, 1.0, 0.4888], ["Si", 0.8333, 0.3333, 0.4888], ["Si", 0.0, 0.6667, 0.4888], ["Si", 0.0, 0.1667, 0.4888], ["C", 0.1667, 0.6667, 0.475], ["C", 0.3333, 0.0, 0.475], ["C", 0.1667, 0.1667, 0.475], ["C", 0.3333, 0.5, 0.475], ["C", 0.5, 0.8333, 0.475], ["C", 0.5, 0.3333, 0.475], ["C", 0.6667, 0.6667, 0.475], ["C", 0.8333, 0.0, 0.475], ["C", 0.6667, 0.1667, 0.475], ["C", 0.8333, 0.5, 0.475], ["C", 0.0, 0.8333, 0.475], ["C", 0.0, 0.3333, 0.475], ["Si", 0.1667, 0.6667, 0.4338], ["Si", 0.3333, 0.0, 0.4338], ["Si", 0.1667, 0.1667, 0.4338], ["Si", 0.3333, 0.5, 0.4338], ["Si", 0.5, 0.8333, 0.4338], ["Si", 0.5, 0.3333, 0.4338], ["Si", 0.6667, 0.6667, 0.4338], ["Si", 0.8333, 0.0, 0.4338], ["Si", 0.6667, 0.1667, 0.4338], ["Si", 0.8333, 0.5, 0.4338], ["Si", 0.0, 0.8333, 0.4338], ["Si", 0.0, 0.3333, 0.4338], ["C", 1.0, 0.5, 0.4201], ["C", 0.1667, 0.8333, 0.4201], ["C", 0.0, 0.0, 0.4201], ["C", 0.1667, 0.3333, 0.4201], ["C", 0.3333, 0.6667, 0.4201], ["C", 0.3333, 0.1667, 0.4201], ["C", 0.5, 0.5, 0.4201], ["C", 0.6667, 0.8333, 0.4201], ["C", 0.5, 1.0, 0.4201], ["C", 0.6667, 0.3333, 0.4201], ["C", 0.8333, 0.6667, 0.4201], ["C", 0.8333, 0.1667, 0.4201], ["Si", 1.0, 0.5, 0.3788], ["Si", 0.1667, 0.8333, 0.3788], ["Si", 0.0, 0.0, 0.3788], ["Si", 0.1667, 0.3333, 0.3788], ["Si", 0.3333, 0.6667, 0.3788], ["Si", 0.3333, 0.1667, 0.3788], ["Si", 0.5, 0.5, 0.3788], ["Si", 0.6667, 0.8333, 0.3788], ["Si", 0.5, 1.0, 0.3788], ["Si", 0.6667, 0.3333, 0.3788], ["Si", 0.8333, 0.6667, 0.3788], ["Si", 0.8333, 0.1667, 0.3788], ["C", 0.1667, 0.6667, 0.365], ["C", 0.3333, 0.0, 0.365], ["C", 0.1667, 0.1667, 0.365], ["C", 0.3333, 0.5, 0.365], ["C", 0.5, 0.8333, 0.365], ["C", 0.5, 0.3333, 0.365], ["C", 0.6667, 0.6667, 0.365], ["C", 0.8333, 0.0, 0.365], ["C", 0.6667, 0.1667, 0.365], ["C", 0.8333, 0.5, 0.365], ["C", 0.0, 0.8333, 0.365], ["C", 0.0, 0.3333, 0.365], ["H", 0.1667, 0.6667, 0.3416], ["H", 0.3333, 0.0, 0.3416], ["H", 0.1667, 0.1667, 0.3416], ["H", 0.3333, 0.5, 0.3416], ["H", 0.5, 0.8333, 0.3416], ["H", 0.5, 0.3333, 0.3416], ["H", 0.6667, 0.6667, 0.3416], ["H", 0.8333, 0.0, 0.3416], ["H", 0.6667, 0.1667, 0.3416], ["H", 0.8333, 0.5, 0.3416], ["H", 0.0, 0.8333, 0.3416], ["H", 0.0, 0.3333, 0.3416], ["Si", 0.9978, 0.4985, 0.0002], ["Si", 0.1692, 0.8305, 0.998], ["Si", 0.0012, 0.0025, 0.0], ["Si", 0.1701, 0.3366, 0.9987], ["Si", 0.3345, 0.6676, 0.0003], ["Si", 0.3337, 0.1686, 0.0005], ["Si", 0.4997, 0.5021, 0.0002], ["Si", 0.6648, 0.8313, 0.0004], ["Si", 0.5021, 0.0017, 0.0012], ["Si", 0.6655, 0.3315, 0.0024], ["Si", 0.8319, 0.663, 0.9994], ["Si", 0.8329, 0.1666, 0.0007], ["C", 0.1667, 0.6654, 0.0133], ["C", 0.3328, 0.9998, 0.0127], ["C", 0.1673, 0.1684, 0.0138], ["C", 0.3343, 0.5018, 0.014], ["C", 0.4999, 0.834, 0.0141], ["C", 0.4999, 0.3352, 0.0141], ["C", 0.668, 0.6665, 0.0136], ["C", 0.8325, 0.9987, 0.0133], ["C", 0.6672, 0.1659, 0.0154], ["C", 0.8328, 0.4994, 0.0146], ["C", 0.0015, 0.8328, 0.0116], ["C", 0.0014, 0.3334, 0.0129], ["Si", 0.1667, 0.6664, 0.0547], ["Si", 0.3328, 0.9997, 0.0546], ["Si", 0.1667, 0.1673, 0.0548], ["Si", 0.333, 0.5001, 0.055], ["Si", 0.4999, 0.8333, 0.0551], ["Si", 0.4999, 0.334, 0.0552], ["Si", 0.667, 0.6663, 0.0549], ["Si", 0.833, 0.9996, 0.0548], ["Si", 0.6668, 0.1661, 0.0558], ["Si", 0.8332, 0.5001, 0.0553], ["Si", 0.0006, 0.8332, 0.0541], ["Si", 0.0005, 0.3334, 0.0546], ["C", 0.1667, 0.5, 0.0687], ["C", 0.3333, 0.8333, 0.0687], ["C", 0.1667, 1.0, 0.0687], ["C", 0.3333, 0.3333, 0.0687], ["C", 0.5, 0.6667, 0.0687], ["C", 0.5, 0.1667, 0.0687], ["C", 0.6667, 0.5, 0.0687], ["C", 0.8333, 0.8333, 0.0687], ["C", 0.6667, 1.0, 0.0687], ["C", 0.8333, 0.3333, 0.0687], ["C", 0.0, 0.6667, 0.0687], ["C", 0.0, 0.1667, 0.0687], ["Si", 0.1667, 0.5, 0.11], ["Si", 0.3333, 0.8333, 0.11], ["Si", 0.1667, 1.0, 0.11], ["Si", 0.3333, 0.3333, 0.11], ["Si", 0.5, 0.6667, 0.11], ["Si", 0.5, 0.1667, 0.11], ["Si", 0.6667, 0.5, 0.11], ["Si", 0.8333, 0.8333, 0.11], ["Si", 0.6667, 1.0, 0.11], ["Si", 0.8333, 0.3333, 0.11], ["Si", 0.0, 0.6667, 0.11], ["Si", 0.0, 0.1667, 0.11], ["C", 0.1667, 0.6667, 0.1238], ["C", 0.3333, 0.0, 0.1238], ["C", 0.1667, 0.1667, 0.1238], ["C", 0.3333, 0.5, 0.1238], ["C", 0.5, 0.8333, 0.1238], ["C", 0.5, 0.3333, 0.1238], ["C", 0.6667, 0.6667, 0.1238], ["C", 0.8333, 0.0, 0.1238], ["C", 0.6667, 0.1667, 0.1238], ["C", 0.8333, 0.5, 0.1238], ["C", 0.0, 0.8333, 0.1238], ["C", 0.0, 0.3333, 0.1238], ["Si", 0.1667, 0.6667, 0.1651], ["Si", 0.3333, 0.0, 0.1651], ["Si", 0.1667, 0.1667, 0.1651], ["Si", 0.3333, 0.5, 0.1651], ["Si", 0.5, 0.8333, 0.1651], ["Si", 0.5, 0.3333, 0.1651], ["Si", 0.6667, 0.6667, 0.1651], ["Si", 0.8333, 0.0, 0.1651], ["Si", 0.6667, 0.1667, 0.1651], ["Si", 0.8333, 0.5, 0.1651], ["Si", 0.0, 0.8333, 0.1651], ["Si", 0.0, 0.3333, 0.1651], ["C", 1.0, 0.5, 0.1787], ["C", 0.1667, 0.8333, 0.1787], ["C", 0.0, 0.0, 0.1787], ["C", 0.1667, 0.3333, 0.1787], ["C", 0.3333, 0.6667, 0.1787], ["C", 0.3333, 0.1667, 0.1787], ["C", 0.5, 0.5, 0.1787], ["C", 0.6667, 0.8333, 0.1787], ["C", 0.5, 1.0, 0.1787], ["C", 0.6667, 0.3333, 0.1787], ["C", 0.8333, 0.6667, 0.1787], ["C", 0.8333, 0.1667, 0.1787], ["Si", 1.0, 0.5, 0.2201], ["Si", 0.1667, 0.8333, 0.2201], ["Si", 0.0, 0.0, 0.2201], ["Si", 0.1667, 0.3333, 0.2201], ["Si", 0.3333, 0.6667, 0.2201], ["Si", 0.3333, 0.1667, 0.2201], ["Si", 0.5, 0.5, 0.2201], ["Si", 0.6667, 0.8333, 0.2201], ["Si", 0.5, 1.0, 0.2201], ["Si", 0.6667, 0.3333, 0.2201], ["Si", 0.8333, 0.6667, 0.2201], ["Si", 0.8333, 0.1667, 0.2201], ["C", 0.1667, 0.6667, 0.2339], ["C", 0.3333, 0.0, 0.2339], ["C", 0.1667, 0.1667, 0.2339], ["C", 0.3333, 0.5, 0.2339], ["C", 0.5, 0.8333, 0.2339], ["C", 0.5, 0.3333, 0.2339], ["C", 0.6667, 0.6667, 0.2339], ["C", 0.8333, 0.0, 0.2339], ["C", 0.6667, 0.1667, 0.2339], ["C", 0.8333, 0.5, 0.2339], ["C", 0.0, 0.8333, 0.2339], ["C", 0.0, 0.3333, 0.2339], ["H", 0.1667, 0.6667, 0.2572], ["H", 0.3333, 0.0, 0.2572], ["H", 0.1667, 0.1667, 0.2572], ["H", 0.3333, 0.5, 0.2572], ["H", 0.5, 0.8333, 0.2572], ["H", 0.5, 0.3333, 0.2572], ["H", 0.6667, 0.6667, 0.2572], ["H", 0.8333, 0.0, 0.2572], ["H", 0.6667, 0.1667, 0.2572], ["H", 0.8333, 0.5, 0.2572], ["H", 0.0, 0.8333, 0.2572], ["H", 0.0, 0.3333, 0.2572], ["O", 0.1087, 0.8755, 0.8481], ["O", 0.0545, 0.0801, 0.8202], ["O", 0.6734, 0.8801, 0.6993], ["O", 0.7678, 0.2796, 0.8661], ["O", 0.2635, 0.8692, 0.8992], ["Ti", 0.7188, 0.4433, 0.7637], ["O", 0.7656, 0.0949, 0.7384], ["O", 0.9837, 0.5134, 0.6339], ["O", 0.5963, 0.2968, 0.7404], ["O", 0.1312, 0.3798, 0.8719], ["O", 0.6346, 0.5563, 0.7728], ["O", 0.5011, 0.5006, 0.6339], ["Ti", 0.8537, 0.0172, 0.7145], ["Ti", 0.4188, 0.458, 0.7867], ["O", 0.4741, 0.1116, 0.861], ["B", 0.7491, 0.0235, 0.7639], ["Ti", 0.5184, 0.5129, 0.8884], ["O", 0.3391, 0.1714, 0.6356], ["O", 0.4785, 0.5941, 0.8571], ["O", 0.2258, 0.9085, 0.6844], ["Ti", 0.0363, 0.8516, 0.666], ["O", 0.4493, 0.8022, 0.9168], ["O", 0.4975, 0.3502, 0.9131], ["Ti", 0.6296, 0.2778, 0.8891], ["O", 0.8608, 0.3997, 0.6862], ["Ti", 0.0646, 0.8357, 0.8875], ["Ti", 0.3394, 0.8432, 0.6551], ["O", 0.8676, 0.8025, 0.8683], ["O", 0.4296, 0.8273, 0.6877], ["Ti", 0.8353, 0.5208, 0.6585], ["O", 0.497, 0.6469, 0.6857], ["O", 0.3867, 0.8161, 0.8468], ["O", 0.6426, 0.8091, 0.965], ["O", 0.6384, 0.682, 0.9072], ["O", 0.3466, 0.6758, 0.9641], ["Ti", 0.3573, 0.328, 0.9405], ["O", 0.8049, 0.9735, 0.9211], ["O", 0.9021, 0.1596, 0.685], ["O", 0.8184, 0.164, 0.9649], ["O", 0.6648, 0.8064, 0.6351], ["O", 0.43, 0.2311, 0.6845], ["O", 0.0353, 0.1428, 0.7324], ["Ti", 0.9177, 0.2481, 0.8723], ["B", 0.3237, 0.1971, 0.6644], ["O", 0.771, 0.3732, 0.7945], ["O", 0.612, 0.8948, 0.8709], ["B", 0.2498, 0.8821, 0.7138], ["O", 0.1687, 0.7477, 0.7251], ["O", 0.4832, 0.9878, 0.6343], ["O", 0.0474, 0.9696, 0.9076], ["O", 0.5887, 0.4045, 0.8628], ["O", 0.5168, 0.0147, 0.9653], ["O", 0.6196, 0.1269, 0.6886], ["Ti", 0.1217, 0.3305, 0.7425], ["O", 0.2924, 0.2502, 0.8561], ["Ti", 0.519, 0.7535, 0.837], ["Ti", 0.7703, 0.89, 0.8858], ["Ti", 0.7745, 0.2263, 0.667], ["O", 0.1942, 0.1776, 0.6747], ["Ti", 0.8661, 0.271, 0.7978], ["O", 0.0049, 0.0176, 0.9647], ["O", 0.4567, 0.317, 0.8034], ["O", 0.3751, 0.507, 0.9151], ["O", 0.9661, 0.6666, 0.9086], ["O", 0.5801, 0.1035, 0.9096], ["O", 0.0094, 0.3335, 0.7722], ["O", 0.755, 0.8959, 0.7615], ["O", 0.7658, 0.3711, 0.9188], ["Ti", 0.6189, 0.6416, 0.659], ["Ti", 0.5101, 0.6931, 0.9385], ["O", 0.9675, 0.2827, 0.831], ["Ti", 0.9597, 0.8887, 0.8319], ["Ti", 0.1442, 0.2629, 0.8355], ["Ti", 0.0336, 0.1573, 0.657], ["O", 0.0071, 0.9973, 0.634], ["O", 0.6961, 0.5426, 0.6773], ["Ti", 0.9998, 0.0854, 0.929], ["O", 0.8871, 0.7698, 0.7997], ["O", 0.9852, 0.6723, 0.682], ["Ti", 0.8808, 0.5433, 0.939], ["O", 0.74, 0.0791, 0.7902], ["O", 0.3135, 0.4045, 0.7537], ["O", 0.3413, 0.1866, 0.9648], ["O", 0.9848, 0.5015, 0.9646], ["O", 0.8843, 0.5352, 0.7422], ["O", 0.1864, 0.3449, 0.9632], ["O", 0.1947, 0.2405, 0.916], ["Ti", 0.0167, 0.5663, 0.7147], ["O", 0.1831, 0.8158, 0.9624], ["O", 0.9644, 0.2601, 0.9141], ["Ti", 0.2647, 0.7558, 0.9327], ["Ti", 0.4445, 0.2537, 0.8406], ["O", 0.8478, 0.6847, 0.6343], ["Ti", 0.5019, 0.1648, 0.7121], ["Ti", 0.4456, 0.9319, 0.8785], ["O", 0.3241, 0.6909, 0.6344], ["Ti", 0.714, 0.7524, 0.7896], ["O", 0.1685, 0.8403, 0.6336], ["O", 0.6616, 0.316, 0.9668], ["O", 0.4971, 0.6608, 0.7991], ["O", 0.2563, 0.396, 0.8105], ["O", 0.9007, 0.0734, 0.869], ["O", 0.8395, 0.1599, 0.634], ["B", 0.5331, 0.7875, 0.6917], ["O", 0.8222, 0.6394, 0.9636], ["O", 0.6992, 0.3317, 0.6368], ["O", 0.9503, 0.9187, 0.689], ["O", 0.1, 0.4537, 0.7177], ["Ti", 0.6669, 0.1681, 0.9462], ["O", 0.722, 0.8394, 0.8254], ["O", 0.4897, 0.5057, 0.964], ["Ti", 0.1575, 0.4041, 0.9112], ["O", 0.138, 0.3118, 0.6339], ["O", 0.1592, 0.5783, 0.9181], ["O", 0.3571, 0.9983, 0.7282]]}, "definitions": "The barrier for holes is the channel's valence edge less the insulator's, and that for electrons is the insulator's conduction edge less the channel's. By our own rule, the glass's valence edge passes over one filled level for every 20 anions, which in oxides usually puts it 0.2 to 0.7 eV under the highest, and with nitrogen can put it further. Its conduction edge passes over up to as many empty levels that are spread over fewer than ten atoms.", "run_times": ["r²SCAN and HSE06 on the channel's crystal (8 atoms): 8 s on 16 vCPUs (Intel Xeon).", "melt, quench and vibrations of the glass with PET-MAD, 6 runs (106 atoms): 2,119 to 2,227 s each on 4 vCPUs (AMD EPYC).", "r²SCAN relaxation of the glass in the DFT code, 6 runs (106 atoms): 169 to 763 s each on 16 vCPUs (AMD EPYC, Intel Xeon).", "levels of the glass in the DFT code, once with HSE06 and twice with dielectric-dependent PBE0, 6 runs (106 atoms): 281 to 658 s each on 16 vCPUs (AMD EPYC, Intel Xeon).", "melt and quench of the insulator on the channel with PET-MAD, 10 runs (283 atoms): 676 to 2,225 s each on 16 vCPUs (AMD EPYC, Intel Xeon).", "r²SCAN relaxation of the stack in the DFT code, 10 runs (379 atoms): 234 to 877 s each on 16 vCPUs (AMD EPYC, Intel Xeon)."]}